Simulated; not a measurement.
{"formula": "K2As2P", "space_group": "Fmmm", "property": "refractive index and optical absorption", "method": {"name": "r²SCAN+rVV10 by independent particles, moved to HSE06's gap, without excitons, local fields, phonons or spin–orbit coupling", "program": "dft", "known_error": "In our tests on 54 crystals with direct gaps over 1.2 eV, it missed the refractive index measured below the gap by 3% on average, while Abbe numbers were about a quarter too high, and absorption near the edge was often only half the measured."}, "notes": ["Local fields, which are strong in a molecule or a molecular ion, would lower the index most along its bonds, and can halve the birefringence.", "Coordinates of k are in the reciprocal axes of the conventional cell."], "caution": "The crystal's structure or ground state is in some doubt; see the notes after the results.", "values": {"refractive_index_at_long_wavelengths": 2.72, "electronic_permittivity": 7.58, "refractive_index_at_589_nm": 2.22, "refractive_index_at_589_nm_by_polarisation": {"along a": 2.7, "along b": 1.98, "along c": 1.99}, "birefringence_at_long_wavelengths": 0.96, "birefringence_at_589_nm": 0.718, "abbe_number": null, "onset_of_direct_absorption_at_1_per_μm_eV": 1.21, "onset_above_band_gap_eV": 0.23, "onset_of_direct_absorption_at_10_per_μm_eV": 1.64, "direct_absorption_at_589_nm_per_μm": 41, "efficiency_of_an_ideal_solar_cell_0.5_μm_thick_by_direct_absorption_percent": 25.0}, "structure": {"cell": {"a": 8.456, "b": 9.652, "c": 14.655}, "sites": [["K", "8f", 0.25, 0.25, 0.25], ["K", "8h", 0, 0.2433, 0], ["As", "16n", 0.235, 0, 0.4182], ["P", "8i", 0, 0, 0.3419]], "relaxed_in": "r²SCAN+rVV10", "starting_structure": "a calculated one from the Open Quantum Materials Database"}, "ground_state": {"method": "r²SCAN+rVV10", "program": "dft", "energy_above_hull_meV_per_atom": 19, "magnetic_order": "none"}, "notes_on_the_results": {"notes": ["Every transition is moved up by 0.33 eV, which makes the least direct gap 1.00 eV, as in HSE06. That is also its band gap, to within 0.02 eV.", "The transition across r²SCAN+rVV10's least direct gap, at the zone-boundary point k = (0, 1, 0), is weak: its Kane energy 2|p|²/m is 0.04 eV, as a mean over polarisations (0.00 along a, 0.12 along b and 0.00 along c). The first transition at that point whose mean Kane energy is 1 eV or more lies 2.18 eV higher.", "Some polarisation reaches 1 per μm at 1.19 eV, and at 1.60 eV all of them do, a spread of 0.41 eV. By axis, it is first reached at 1.19 eV along a, 1.59 eV along b and 1.60 eV along c.", "Up to 8 eV, the mean ε₂, smoothed by 0.1 eV, has peaks of 11 at 2.0 eV, 7.7 at 3.7 eV and 8.4 at 5.6 eV.", "Light of 589 nm lies above the direct gap, so the index there is the real part of a complex one, which we haven't tested and which can change fast with the wavelength. The mean index doesn't rise from 656 nm to 486, where it is 3.24 and 1.73, so it has no Abbe number.", "The mean indices, the absorption, its onsets and the efficiency are from n and k averaged over the three principal polarisations, whose permittivities are the eigenvalues of the complex tensor. The electronic permittivity is the mean of those eigenvalues in the static limit, and so needn't be the mean index squared. At 589 nm the three polarisations have indices of 1.98, 1.99 and 2.70, and coefficients 4πk/λ of 9.1, 78 and 36 per μm. Where the polarisations differ much, a real film or powder can be far from their mean, depending on its grains' size and orientation. Strong transitions at lower photon energies push at least one polarisation's ε₁ near or below zero there. Local fields and those transitions' lifetimes would move and weaken that resonance, so the values at this wavelength are only rough.", "Sunlight (AM1.5G) offers 48.9 mA/cm² above the band gap of 0.99 eV, of which a film 500 nm thick on a mirror, with no reflection at its front, absorbs 39.1. With only the radiative loss of a perfect absorber with that gap, a film's efficiency would be 25.0%.", "The onsets share the error of HSE06's gap. In our tests on 27 semiconductors to which it gave under 1 eV, HSE06 missed the measured gap by 0.2 eV on average.", "The remaining notes are on the crystal's structure and ground state.", "At its size, the gap in r²SCAN+rVV10 is typically 20 to 40% too narrow, by our tests, and can be under half the real one."]}, "run_times": {"this_property": ["HSE06 single point with band energies (10 atoms, 63 k-points, bands at 8 k-points): 25 s on 16 vCPUs (AMD EPYC).", "r²SCAN+rVV10 single point with independent-particle optics (10 atoms, 128 k-points, 64-point k-mesh for the optics, 106 bands, k·p interpolation between the k-points): 97 s on 4 vCPUs (Intel Xeon).", "r²SCAN+rVV10 single point with independent-particle optics (10 atoms, 128 k-points, 1 k-point for the optics, 17 empty bands): 29 s on 4 vCPUs (Intel Xeon).", "Together these used 15 vCPU-minutes."]}}